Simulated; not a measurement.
{"formula": "NbAuBi", "space_group": "I4/mmm", "property": "Bader charges", "method": {"name": "r²SCAN, with Bader's analysis of the density", "program": "our DFT code", "known_error": "In our tests on over 100 crystals, our DFT code's and VASP's mean charges of an element differed by 0.01 e in the median, and by about 0.3 e at most, in perchlorates, where our DFT code's match a calculation with all the electrons."}, "notes": ["A Bader charge is not an oxidation state: in a salt it's usually smaller, and in an alloy it also counts how the atoms share the space.", "Our own script averages the atoms' charges, and gives any maximum of the density on a bond between two like atoms of a non-metal or metalloid to those atoms.", "Electrons between the atoms, as in an electride, count as an atom's unless the density has a maximum there.", "The values leave out spin–orbit coupling."], "values": {"mean_charges_e": {"Nb": 0.85, "Au": -0.91, "Bi": 0.06}, "mean_basin_volumes_Å3": {"Nb": 16.1, "Au": 23.3, "Bi": 26.5}}, "structure": {"cell": {"a": 4.231, "c": 14.711}, "sites": [["Nb", "4c", 0, 0.5, 0], ["Au", "4e", 0, 0, 0.1321], ["Bi", "4e", 0, 0, 0.3426]], "relaxed_in": "r²SCAN", "starting_structure": "a calculated one from the Alexandria database"}, "ground_state": {"method": "r²SCAN", "program": "our DFT code", "energy_above_hull_meV_per_atom": 42, "magnetic_order": "none"}, "run_times": {"this_property": ["Our DFT code, r²SCAN single point with Bader charges (6 atoms, 800 k-points): 16 s on 4 vCPUs (AMD EPYC)."]}}